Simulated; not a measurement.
{"formula": "Zr4Ta2In3N3", "space_group": "C2/c", "property": "electric field gradients and quadrupole couplings", "method": {"name": "r²SCAN", "program": "dft", "known_error": "In our tests on 74 crystals, 83 quadrupole couplings of various elements lay typically 10% from the measured ones, and within 25% four times in five, though small ones can be far off."}, "notes": ["The gradients are for atoms at rest. Vzz is the tensor's principal value of largest size. A coupling is the size of eQVzz/h, for the isotope's tabulated quadrupole moment Q (Stone, IAEA, INDC(NDS)-0833, 2021). A site's number counts its element's sites in the structure's order.", "Spin–orbit coupling is left out, which can move the gradients at and beside Ta and In. In our tests it moved some heavy elements' by next to nothing, and Bi's in Bi₂Se₃ by over half."], "structure": {"cell": {"a": 9.657, "b": 5.581, "c": 15.104, "beta": 102.39}, "sites": [["Zr", "8f", 0.1123, 0.0816, 0.0871], ["Zr", "8f", 0.2201, 0.0846, 0.413], ["Ta", "8f", 0.0579, 0.4154, 0.9206], ["In", "4e", 0, 0.8997, 0.25], ["In", "8f", 0.1581, 0.4255, 0.2496], ["N", "4c", 0.25, 0.25, 0], ["N", "8f", 0.0817, 0.2552, 0.4999]], "relaxed_in": "r²SCAN", "starting_structure": "a calculated one from the Open Quantum Materials Database"}, "values": {"sites": {"Zr1": {"Vzz_1e21_V_per_m2": 3.52, "asymmetry": 0.42, "isotope": "91Zr", "quadrupole_coupling_size_MHz": 15.0, "highest_NQR_line_MHz": 4.36}, "Zr2": {"Vzz_1e21_V_per_m2": 3.53, "asymmetry": 0.38, "isotope": "91Zr", "quadrupole_coupling_size_MHz": 15.0, "highest_NQR_line_MHz": 4.38}, "Ta": {"Vzz_1e21_V_per_m2": 6.87, "asymmetry": 0.53, "isotope": "181Ta", "quadrupole_coupling_size_MHz": 527, "highest_NQR_line_MHz": 110}, "In1": {"Vzz_1e21_V_per_m2": -21.0, "asymmetry": 0.24, "Vzz_axis": "at 90° to its shortest bond (to In)", "isotope": "115In", "quadrupole_coupling_size_MHz": 392, "highest_NQR_line_MHz": 65.1}, "In2": {"Vzz_1e21_V_per_m2": -21.1, "asymmetry": 0.24, "Vzz_axis": "at 90° to its shortest bond (to In)", "isotope": "115In", "quadrupole_coupling_size_MHz": 394, "highest_NQR_line_MHz": 65.4}, "N1": {"Vzz_1e21_V_per_m2": 0.69, "asymmetry": 0.39, "isotope": "14N", "quadrupole_coupling_size_MHz": 0.343, "highest_NQR_line_MHz": 0.291}, "N2": {"Vzz_1e21_V_per_m2": -0.5, "asymmetry": 0.42, "isotope": "14N", "quadrupole_coupling_size_MHz": 0.246, "highest_NQR_line_MHz": 0.21}}}, "ground_state": {"method": "r²SCAN", "program": "dft", "energy_above_hull_meV_per_atom": 94, "magnetic_order": "none"}, "notes_on_the_results": {"notes": ["By Löwdin's projections, In1's p orbital along the axis of Vzz holds 1.02 electrons, and the two across it 0.66 each on average; In2's p orbital along the axis of Vzz holds 1.02 electrons, and the two across it 0.65 each on average. These counts move charge from anions to cations, so they compare only between sites with like neighbours, and to about 0.03 electron. In our tests such counts followed large changes of a gradient, but not always those of about 10%.", "At Zr1, Zr2, Ta, N1 and N2, a coarser mesh of k-points may change the gradient by up to a quarter, or by 0.04 × 10²¹ V/m² where it is small."]}, "run_times": {"this_property": ["r²SCAN single point with electric field gradients, 2 runs (24 atoms): 49 s (225 k-points) and 72 s (540 k-points) on 16 vCPUs (Intel Xeon).", "r²SCAN single point (24 atoms, 225 k-points): 51 s on 16 vCPUs (Intel Xeon).", "Together these used 46 vCPU-minutes."]}}